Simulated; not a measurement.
{"formula": "TbWB4", "space_group": "Pbam", "property": "effective masses", "method": {"name": "r²SCAN without spin–orbit coupling or phonons, as the bare bands' conductivity masses, averaged over each edge's carriers at 300 K", "program": "Our DFT code and BoltzTraP2 26.3.1", "known_error": "We have no test with 4f electrons in the core, and in our tests on two lead chalcogenides, of whose gaps spin–orbit coupling takes much, masses without it were about four times the measured ones or more."}, "notes": ["A carrier's mass is the harmonic mean over directions.", "The distance to the next band is the least at one k-point, among the states within 0.1 eV of the edge.", "Spin–orbit coupling on its heavy atoms can change the masses markedly.", "Real 4f levels, which are left out, can lie within the gap, and then take the place of a band edge.", "Spin–orbit coupling splits a degenerate valence top, and can make the holes' density-of-states mass lighter.", "Coordinates of k are in the reciprocal axes of the conventional cell.", "The remaining notes are on the crystal's structure and ground state.", "Tb is calculated as trivalent, with its 4f electrons held in the core, so their moment and levels are left out. Its PAW file is pslibrary's, regenerated with an added f projector that was set by agreement with VASP.", "In an intermetallic compound, boride, carbide or silicide of a transition metal, the gap in r²SCAN can be too wide as well as too narrow.", "The ground state's values with spin–orbit coupling are our DFT code's without it, plus the changes that VASP finds in r²SCAN, since our DFT code can't add it with our PAW files that hold 4f electrons in the core."], "caution": "Some of these results are doubtful; see the notes after them.", "values": {"electron_mass_mₑ": 0.5, "electron_masses_by_direction_mₑ": {"along c": 0.37, "along a": 0.5, "along b": 0.77}, "electron_density_of_states_mass_mₑ": 1.6, "effective_density_of_conduction_states_at_300_K_per_cm3": 5.3e+19, "conduction_bottom_at": "near k = (0.38, 0, 0.11)", "distance_to_the_next_conduction_band_eV": 0.12, "hole_mass_mₑ": 0.37, "hole_masses_by_direction_mₑ": {"along c": 0.15, "along a": 0.85, "along b": 2.5}, "hole_density_of_states_mass_mₑ": 1.2, "effective_density_of_valence_states_at_300_K_per_cm3": 3.3e+19, "valence_top_at": "zone-boundary point k = (0.5, 0, 0)", "distance_to_the_next_valence_band_eV": 0.0}, "structure": {"cell": {"a": 6.034, "b": 11.665, "c": 3.627}, "sites": [["Tb", "4g", 0.127, 0.1495, 0], ["W", "4g", 0.1296, 0.4161, 0], ["B", "4h", 0.0242, 0.6928, 0.5], ["B", "4h", 0.1135, 0.5471, 0.5], ["B", "4h", 0.1344, 0.968, 0.5], ["B", "4h", 0.2144, 0.814, 0.5]], "relaxed_in": "r²SCAN", "starting_structure": "a calculated one from the Materials Project"}, "ground_state": {"method": "r²SCAN", "program": "our DFT code", "energy_above_hull_meV_per_atom": 0, "magnetic_order_without_4f_moments": "none"}, "notes_on_the_results": {"notes": ["Two bands meet at the valence top.", "Spin–orbit coupling, which is left out, may take much of so narrow a gap or invert it, which would make these masses false."]}, "run_times": {"this_property": ["Our DFT code, r²SCAN single point with band energies, 6 runs (24 atoms, 135 k-points): from 8 s (bands at 50 k-points) to 17 s (bands at 320 k-points) on 16 vCPUs, summing to 81 s.", "Our DFT code, r²SCAN single point with band energies (24 atoms, 135 k-points, bands at 1 k-point): 13 s on 4 vCPUs (AMD EPYC).", "BoltzTraP2, band interpolation and Boltzmann transport (24 atoms, 5 bands, 757 irreducible k-points): 23 s on 4 vCPUs (AMD EPYC).", "Together these used 24 vCPU-minutes."]}}